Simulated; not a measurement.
{"formula": "TlFe2PdBr8", "space_group": "Cm", "property": "magnetic ground state among collinear orders", "method": {"name": "r²SCAN+U+rVV10 (U = 2.5 eV on Fe)", "program": "dft", "known_error": "On oxides and halides with a U in our tests, it told rightly whether a magnet has a net moment or is an antiferromagnet in 158 of 184, missed measured ordered moments by 0.3 μB on average, and gave an order to 10 of 11 that really have none. Its competing phases and elements may have used any of our builds. Put on one zero, their energies agreed within 0.13 meV per atom in nine of ten, but about one magnetic run in fifty ended in another state."}, "notes": ["The moments are spins alone, and a site's is that within a sphere whose radius is about 0.4 of its atom's shortest bond.", "A label such as Fe2 counts that element's sites, in the structure's order.", "The values with spin–orbit coupling rest on a further run, with no atom moved and the spins started along c. All the others leave it out.", "With a U, an order of the d orbitals can distort a crystal far more than it really does."], "caution": "Some of these results are doubtful; see the notes after them.", "values": {"magnetic_order": "ferrimagnetic", "kind_of_order_is_decided_in_this_method": true, "net_moment_μB_per_formula_unit": 7.0, "magnetisation_T": 0.22, "site_moments_μB": {"Fe2": 3.81, "Fe1": 3.49, "Pd": -0.99, "Br4": 0.07, "Br1": -0.06, "Br3": 0.13, "Br2": 0.03, "Br6": 0.04, "Br5": -0.08}, "with_spin_orbit": {"sizes_of_spin_moments_μB": {"Fe": {"from": 3.49, "to": 3.8}, "Pd": 0.98}, "net_spin_moment_μB_per_formula_unit": 7.0}, "without_it_on_the_same_k_points": {"sizes_of_spin_moments_μB": {"Fe": {"from": 3.49, "to": 3.81}, "Pd": 0.98}, "net_spin_moment_μB_per_formula_unit": 7.0}, "list_of_orders": [{"order": "parallel spins on Fe2 and Fe1 with Pd opposed", "energy_meV_per_magnetic_atom": 0}, {"order": "spins opposed in none of the Fe1–Fe2 pairs at 4.99 Å, all at 5.56 Å and none at 5.85 Å", "energy_meV_per_magnetic_atom": 2.6}, {"order": "spins opposed in half of the Fe1–Fe2 pairs at 4.99 Å, half at 5.56 Å and half at 5.85 Å", "energy_meV_per_magnetic_atom": 11.8}, {"order": "spins opposed in half of the Fe1–Fe2 pairs at 4.99 Å, half at 5.56 Å and 1/4 at 5.85 Å", "energy_meV_per_magnetic_atom": 14.8}, {"order": "spins opposed in all of the Fe1–Fe2 pairs at 4.99 Å, all at 5.56 Å and all at 5.85 Å", "energy_meV_per_magnetic_atom": 24}]}, "structure": {"cell": {"a": 10.63, "b": 7.424, "c": 9.281, "beta": 98.05}, "sites": [["Tl", "2a", 0, 0, 0], ["Fe", "2a", 0.3513, 0, 0.7277], ["Fe", "2a", 0.5893, 0, 0.3005], ["Pd", "2a", 0.9798, 0, 0.5137], ["Br", "2a", 0.2198, 0, 0.4924], ["Br", "2a", 0.2971, 0, 0.9695], ["Br", "2a", 0.6694, 0, 0.0797], ["Br", "2a", 0.7343, 0, 0.5174], ["Br", "4b", 0.0088, 0.2472, 0.7177], ["Br", "4b", 0.4506, 0.2519, 0.3052]], "relaxed_in": "r²SCAN+U+rVV10 (U = 2.5 eV on Fe)", "starting_structure": "a calculated one from the Alexandria database"}, "ground_state": {"method": "r²SCAN+U+rVV10", "program": "dft", "energy_above_hull_meV_per_atom": 98}, "notes_on_the_results": {"notes": ["By their coarse meshes of k-points, the list's energies can be several meV off.", "The crystal's relaxation began in space group C2/m with 12 atoms in the primitive cell, and didn't keep that symmetry.", "Spins are opposed in all of the Fe1–Pd pairs at 4.16 Å and in all of the Fe2–Pd pairs at 4.34 Å.", "This is the lowest state found from 24 collinear starts. The list's distances and energies, per Fe or Pd atom, are from rougher runs with fewer k-points, on the structure relaxed from parallel spins. With the two compared states relaxed and with the full k-points, the best other state whose large spins aren't parallel lies 2.5 meV per Fe or Pd atom higher. The list leaves out further states, from +25 up.", "The electrons with a U may settle in several states, and this is the lowest that a search found in this cell. The orbitals with a U have less symmetry than the starting structure, and the atoms were free to follow.", "The crystal has moments on Pd, which has no U, and in our tests on such compounds the gap in r²SCAN+U+rVV10 was typically a third of HSE06's."]}}